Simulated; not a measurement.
{"formula": "SrSiO3", "space_group": "P2_1/c", "property": "electric field gradients and quadrupole couplings", "method": {"name": "r²SCAN", "program": "dft", "known_error": "In our tests on 74 crystals, 83 quadrupole couplings of various elements lay typically 10% from the measured ones, and within 25% four times in five, though small ones can be far off."}, "notes": ["The gradients are for atoms at rest. Vzz is the tensor's principal value of largest size. A coupling is the size of eQVzz/h, for the isotope's tabulated quadrupole moment Q (Stone, IAEA, INDC(NDS)-0833, 2021). A site's number counts its element's sites in the structure's order.", "The remaining notes are on the crystal's structure and ground state.", "The measured crystal that matches it was made under high pressure, and may be only metastable at normal pressure.", "A real form can lie above another if it is made at high pressure or temperature. DFT can also misrank two forms, as r²SCAN puts rutile above anatase, and hcp Co above bcc.", "The gap in r²SCAN is typically 20 to 30% too narrow, by our tests."], "caution": "Some of these results are doubtful; see the notes after them.", "values": {"sites": {"Sr1": {"Vzz_1e21_V_per_m2": -4.99, "asymmetry": 0.76, "isotope": "87Sr", "quadrupole_coupling_size_MHz": 36.8, "highest_NQR_line_MHz": 5.84}, "Sr2": {"Vzz_1e21_V_per_m2": -9.71, "asymmetry": 0.5, "isotope": "87Sr", "quadrupole_coupling_size_MHz": 71.6, "highest_NQR_line_MHz": 11.7}, "Si1": {"Vzz_1e21_V_per_m2": -4.28, "asymmetry": 0.85}, "Si2": {"Vzz_1e21_V_per_m2": -3.77, "asymmetry": 0.87}, "O1": {"Vzz_1e21_V_per_m2": 4.3, "asymmetry": 0.5, "Vzz_axis": "towards a neighbouring Si", "isotope": "17O", "quadrupole_coupling_size_MHz": 2.66, "highest_NQR_line_MHz": 0.764}, "O2": {"Vzz_1e21_V_per_m2": 4.47, "asymmetry": 0.31, "Vzz_axis": "towards a neighbouring Si", "isotope": "17O", "quadrupole_coupling_size_MHz": 2.77, "highest_NQR_line_MHz": 0.814}, "O3": {"Vzz_1e21_V_per_m2": 7.32, "asymmetry": 0.12, "Vzz_axis": "at 20° to its shortest bond (to Si)", "isotope": "17O", "quadrupole_coupling_size_MHz": 4.53, "highest_NQR_line_MHz": 1.36}, "O4": {"Vzz_1e21_V_per_m2": 7.45, "asymmetry": 0.38, "Vzz_axis": "at 25° to its shortest bond (to Si)", "isotope": "17O", "quadrupole_coupling_size_MHz": 4.61, "highest_NQR_line_MHz": 1.35}, "O5": {"Vzz_1e21_V_per_m2": 3.42, "asymmetry": 0.32, "Vzz_axis": "towards a neighbouring Si", "isotope": "17O", "quadrupole_coupling_size_MHz": 2.12, "highest_NQR_line_MHz": 0.623}, "O6": {"Vzz_1e21_V_per_m2": 4.1, "asymmetry": 0.22, "Vzz_axis": "towards a neighbouring Si", "isotope": "17O", "quadrupole_coupling_size_MHz": 2.54, "highest_NQR_line_MHz": 0.754}}}, "structure": {"cell": {"a": 7.476, "b": 6.079, "c": 13.487, "beta": 117}, "sites": [["Sr", "4e", 0.2151, 0.0994, 0.1256], ["Sr", "4e", 0.2565, 0.5907, 0.3404], ["Si", "4e", 0.1586, 0.0881, 0.4081], ["Si", "4e", 0.4505, 0.6498, 0.1183], ["O", "4e", 0.0122, 0.6163, 0.8529], ["O", "4e", 0.0564, 0.176, 0.8997], ["O", "4e", 0.3072, 0.0898, 0.3441], ["O", "4e", 0.318, 0.0596, 0.5422], ["O", "4e", 0.3979, 0.629, 0.5471], ["O", "4e", 0.4333, 0.6737, 0.2312]], "relaxed_in": "r²SCAN", "starting_structure": "a measured one from the Crystallography Open Database"}, "ground_state": {"method": "r²SCAN", "program": "dft", "energy_above_hull_meV_per_atom": 26, "magnetic_order": "none"}, "notes_on_the_results": {"notes": ["By Löwdin's projections, O2's p orbital along the axis of Vzz holds 1.63 electrons, and the two across it 1.74 each on average; O3's p orbital along the axis of Vzz holds 1.59 electrons, and the two across it 1.78 each on average; O4's p orbital along the axis of Vzz holds 1.59 electrons, and the two across it 1.79 each on average. These counts move charge from anions to cations, so they compare only between sites with like neighbours, and to about 0.03 electron. In our tests an imbalance of under 0.2 electron followed the gradient poorly.", "Where the asymmetry is near 1, Vzz's sign and axis say little.", "The remaining notes are on the crystal's structure and ground state.", "The crystal lies 26 meV per atom above another structure of this formula, a measured one (COD 2006166) in space group C2/c."]}, "run_times": {"this_property": ["r²SCAN single point with electric field gradients (40 atoms, 72 k-points): 12 s on 16 vCPUs (AMD EPYC).", "r²SCAN single point (40 atoms, 72 k-points): 29 s on 16 vCPUs (AMD EPYC).", "Together these used 11 vCPU-minutes."]}}